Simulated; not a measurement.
{"material": "amorphous Si₀.₉Ba₀.₁O₁.₉ on 4H-SiC", "family": "amorphous insulators on GaN and silicon carbide", "design": {"channel": "4H-SiC", "host": "Si", "guest": "Ba", "share": 0.1, "nitrogen": 0}, "what": "one cell of amorphous Si₀.₉Ba₀.₁O₁.₉", "formula": "Ba4O74Si35", "method": "Quenched from the melt with the learned potential PET-MAD, which also gave the vibrations, and relaxed with its cell in r²SCAN (our DFT code). The gap with vibrations is from one snapshot, so its difference from the gap at rest is noisy. A gap is at Γ. It passes over one filled level for every 20 anions, and up to as many empty ones that are spread over fewer than ten atoms. The optical permittivity is from r²SCAN in VASP.", "check_against_measurements": {"summary": "Barriers for holes were compared with 18 photoemission values from three groups, mostly of simple oxides on GaN. A change of insulator within one group's values was 0.63 eV off, against 1.03 eV for predicting no change, but among the metal oxides alone it was hardly better than predicting no change. Barriers for electrons failed the same check (1.6 eV off, no better than no change), and oxynitrides, the interface's own dipole and the other properties are unchecked.", "properties": {"barrier for holes": {"bar": "missed, with an error in a change of 0.63 eV, where 0.5 was allowed and predicting no change gives 1.03", "least_change_taken_as_resolved": "0.65 eV"}}, "failed": {"barrier for electrons": "an error in a change of 1.63 eV, against a bar of 0.50 and 1.60 for predicting no change"}}, "known_limit": "Against 12 measured cases on GaN and SiC, ten of this method's conduction edges were within about 0.8 eV, as often high as low. MgO's was about 3 eV too low, and that of an oxide of Al and Ti 1.5 eV too high. So a change in the barrier for electrons between insulators was no better than predicting none.", "caveats": ["By our own rule, a cell is partly crystallised if its cations' strongest Bragg peak is over half a perfect crystal's. Glassy ones have 0.15 to 0.4 of it, and some lie between.", "The hybrid's gaps of these glasses can miss those of real films by about 2 eV either way. Silica's is 9.9 eV against a measured 8.9 (Afanas'ev and Stesmans, 2000), and MgO's barriers on GaN are 2.3 eV for holes and 0.1 for electrons, against a measured 1.2 and 2.8 (Supardan and colleagues, 2019)."], "quench_ps": 13.8, "partly_crystallised": false, "density_g_cm3": 2.631, "optical_permittivity_zz": 2.263, "gap_ev": {"r2scan": 4.985, "hse06": 6.053, "dielectric_dependent_pbe0": 8.736, "dielectric_dependent_pbe0_with_vibrations": 8.49}, "cations": {"Ba": {"anions_around": 6.0, "median_bond_angstrom": 2.832}, "Si": {"anions_around": 4.0, "median_bond_angstrom": 1.623}}, "largest_force_left_ev_angstrom": 0.049, "structure_from_learned_potential": {"lattice_angstrom": [[11.966, 0.0, 0.0], [0.0, 11.966, 0.0], [0.0, 0.0, 11.966]], "sites_fractional": [["O", 0.3804, 0.7303, 0.249], ["O", 0.6557, 0.3046, 0.5838], ["O", 0.6387, 0.8333, 0.9699], ["O", 0.2396, 0.3626, 0.7397], ["Si", 0.239, 0.8, 0.8864], ["Si", 0.6218, 0.828, 0.8389], ["Si", 0.6054, 0.4339, 0.9134], ["Si", 0.5037, 0.7452, 0.3063], ["O", 0.16, 0.2571, 0.9264], ["O", 0.0366, 0.6596, 0.9669], ["O", 0.9162, 0.8729, 0.9476], ["Si", 0.5446, 0.2003, 0.9792], ["O", 0.4144, 0.0009, 0.7353], ["O", 0.1607, 0.7361, 0.217], ["O", 0.7322, 0.4577, 0.9656], ["Si", 0.9149, 0.0083, 0.9324], ["Si", 0.492, 0.5779, 0.5034], ["O", 0.4935, 0.8673, 0.367], ["O", 0.956, 0.6737, 0.6676], ["Si", 0.2187, 0.3683, 0.875], ["O", 0.7698, 0.7333, 0.5371], ["Si", 0.8537, 0.1698, 0.3257], ["O", 0.4667, 0.1024, 0.9254], ["Si", 0.1502, 0.5882, 0.9693], ["O", 0.2794, 0.9161, 0.2006], ["O", 0.0167, 0.4325, 0.3779], ["Si", 0.8503, 0.6421, 0.5963], ["O", 0.3476, 0.4231, 0.1579], ["O", 0.1386, 0.3591, 0.2159], ["O", 0.4331, 0.3447, 0.6077], ["O", 0.8502, 0.0559, 0.0425], ["O", 0.5958, 0.5044, 0.8013], ["O", 0.4677, 0.267, 0.0674], ["Si", 0.5407, 0.3341, 0.5218], ["O", 0.2879, 0.8201, 0.7595], ["O", 0.676, 0.7126, 0.7851], ["O", 0.1409, 0.4789, 0.8868], ["O", 0.3895, 0.2144, 0.7648], ["O", 0.762, 0.15, 0.2251], ["Si", 0.9516, 0.9498, 0.3989], ["Si", 0.4518, 0.1394, 0.3763], ["Si", 0.3295, 0.2853, 0.6681], ["O", 0.4283, 0.8511, 0.5848], ["Si", 0.028, 0.7524, 0.2381], ["O", 0.0227, 0.9553, 0.5082], ["O", 0.2475, 0.074, 0.85], ["O", 0.1112, 0.2363, 0.4012], ["O", 0.6309, 0.9065, 0.5316], ["Si", 0.8299, 0.3654, 0.958], ["O", 0.9369, 0.066, 0.3306], ["Si", 0.7652, 0.0082, 0.7208], ["Si", 0.769, 0.1493, 0.0922], ["O", 0.8219, 0.9164, 0.6401], ["O", 0.5424, 0.6179, 0.6242], ["O", 0.9557, 0.7529, 0.1225], ["O", 0.6443, 0.1321, 0.0396], ["O", 0.1087, 0.8284, 0.8793], ["Si", 0.2477, 0.5215, 0.44], ["Ba", 0.997, 0.4327, 0.6826], ["O", 0.2426, 0.5359, 0.3057], ["Si", 0.2231, 0.4641, 0.1936], ["Si", 0.4142, 0.3893, 0.0482], ["O", 0.035, 0.0726, 0.9241], ["Si", 0.7603, 0.868, 0.5293], ["O", 0.9872, 0.6426, 0.3109], ["O", 0.5983, 0.2976, 0.8969], ["O", 0.2435, 0.8147, 0.4091], ["Si", 0.3778, 0.0945, 0.821], ["O", 0.3214, 0.1863, 0.3751], ["O", 0.2518, 0.2146, 0.5826], ["O", 0.5204, 0.2486, 0.4216], ["Si", 0.7697, 0.2277, 0.5759], ["Si", 0.2354, 0.2522, 0.452], ["O", 0.5962, 0.752, 0.2114], ["O", 0.7903, 0.1961, 0.4416], ["Ba", 0.5053, 0.9439, 0.127], ["O", 0.4898, 0.094, 0.2602], ["O", 0.2102, 0.0747, 0.0591], ["O", 0.6597, 0.9442, 0.7787], ["O", 0.5319, 0.6579, 0.4044], ["Si", 0.5027, 0.9204, 0.4904], ["Si", 0.6426, 0.6009, 0.7147], ["Si", 0.0075, 0.5599, 0.4141], ["Ba", 0.746, 0.7003, 0.0832], ["Si", 0.2185, 0.9399, 0.0831], ["Si", 0.1588, 0.1214, 0.9414], ["O", 0.9335, 0.269, 0.2728], ["O", 0.297, 0.8807, 0.9833], ["O", 0.4913, 0.8089, 0.8041], ["O", 0.7317, 0.1155, 0.6474], ["Si", 0.4094, 0.868, 0.7169], ["O", 0.3538, 0.5761, 0.5035], ["O", 0.0957, 0.8888, 0.0747], ["Si", 0.0233, 0.7992, 0.9956], ["O", 0.9295, 0.3792, 0.8812], ["O", 0.3343, 0.3892, 0.9396], ["O", 0.8204, 0.9097, 0.4175], ["O", 0.9014, 0.5609, 0.4963], ["Ba", 0.1271, 0.8053, 0.5876], ["O", 0.4618, 0.048, 0.4808], ["O", 0.0026, 0.8617, 0.3088], ["O", 0.8488, 0.0443, 0.8213], ["O", 0.8742, 0.2879, 0.6276], ["Si", 0.0505, 0.3204, 0.3138], ["O", 0.8125, 0.2719, 0.0482], ["O", 0.1282, 0.5785, 0.4841], ["Si", 0.2646, 0.7991, 0.2817], ["O", 0.1749, 0.5373, 0.0919], ["O", 0.5458, 0.4592, 0.4716], ["O", 0.5183, 0.471, 0.0107], ["O", 0.7603, 0.5584, 0.6618], ["O", 0.2521, 0.6691, 0.9259], ["O", 0.2507, 0.3884, 0.4627]]}, "structure_after_r2scan": {"lattice_angstrom": [[11.856, -0.116, 0.093], [-0.116, 12.097, 0.117], [0.093, 0.117, 11.958]], "sites_fractional": [["O", 0.3832, 0.7356, 0.2476], ["O", 0.6558, 0.2976, 0.5741], ["O", 0.6295, 0.8264, 0.9697], ["O", 0.2459, 0.3677, 0.7421], ["Si", 0.2363, 0.8046, 0.8882], ["Si", 0.6178, 0.8244, 0.8383], ["Si", 0.6094, 0.4328, 0.9148], ["Si", 0.5052, 0.7505, 0.3089], ["O", 0.1637, 0.2597, 0.9289], ["O", 0.0352, 0.6594, 0.972], ["O", 0.9128, 0.873, 0.9535], ["Si", 0.5411, 0.202, 0.9828], ["O", 0.4193, 0.0051, 0.7393], ["O", 0.1611, 0.7345, 0.2144], ["O", 0.74, 0.4564, 0.9584], ["Si", 0.9137, 0.007, 0.9327], ["Si", 0.4938, 0.5764, 0.504], ["O", 0.4931, 0.871, 0.3676], ["O", 0.9596, 0.6702, 0.6655], ["Si", 0.2215, 0.3735, 0.8774], ["O", 0.7739, 0.7334, 0.5386], ["Si", 0.8562, 0.1624, 0.3229], ["O", 0.4642, 0.1052, 0.928], ["Si", 0.1499, 0.5904, 0.9705], ["O", 0.2781, 0.9165, 0.1999], ["O", 0.0109, 0.4295, 0.3791], ["Si", 0.8515, 0.6403, 0.5971], ["O", 0.3503, 0.4268, 0.1601], ["O", 0.1404, 0.361, 0.2201], ["O", 0.4338, 0.3432, 0.6002], ["O", 0.8433, 0.0558, 0.0386], ["O", 0.592, 0.5039, 0.8039], ["O", 0.4616, 0.2673, 0.0683], ["Si", 0.5429, 0.335, 0.5136], ["O", 0.2833, 0.8291, 0.7604], ["O", 0.6722, 0.7114, 0.7854], ["O", 0.1436, 0.4823, 0.8886], ["O", 0.3928, 0.2173, 0.7642], ["O", 0.7623, 0.1445, 0.2251], ["Si", 0.9528, 0.9474, 0.3944], ["Si", 0.4521, 0.1432, 0.3732], ["Si", 0.3302, 0.2876, 0.6692], ["O", 0.4216, 0.8612, 0.5841], ["Si", 0.0273, 0.7493, 0.2393], ["O", 0.0226, 0.9557, 0.5035], ["O", 0.246, 0.0781, 0.8486], ["O", 0.1074, 0.2362, 0.4066], ["O", 0.6302, 0.9019, 0.5331], ["Si", 0.8341, 0.3623, 0.9552], ["O", 0.941, 0.0613, 0.3213], ["Si", 0.7675, 0.0057, 0.7198], ["Si", 0.7668, 0.1487, 0.0921], ["O", 0.8224, 0.9166, 0.6377], ["O", 0.5406, 0.6155, 0.625], ["O", 0.9522, 0.7499, 0.126], ["O", 0.6397, 0.1343, 0.0438], ["O", 0.1048, 0.8296, 0.8825], ["Si", 0.248, 0.5183, 0.4398], ["Ba", 0.0001, 0.4292, 0.6784], ["O", 0.2443, 0.5382, 0.3059], ["Si", 0.2249, 0.4669, 0.195], ["Si", 0.4158, 0.391, 0.0504], ["O", 0.0342, 0.0745, 0.9268], ["Si", 0.7609, 0.8662, 0.5293], ["O", 0.9887, 0.6388, 0.3131], ["O", 0.5996, 0.2985, 0.8998], ["O", 0.2413, 0.8086, 0.4071], ["Si", 0.3788, 0.0979, 0.8217], ["O", 0.3192, 0.183, 0.3832], ["O", 0.2461, 0.218, 0.5894], ["O", 0.5191, 0.2565, 0.4103], ["Si", 0.7706, 0.223, 0.5709], ["Si", 0.2329, 0.2509, 0.4566], ["O", 0.6015, 0.7594, 0.2155], ["O", 0.7923, 0.1835, 0.4398], ["Ba", 0.5072, 0.9435, 0.1283], ["O", 0.4857, 0.0981, 0.2563], ["O", 0.2097, 0.0758, 0.0593], ["O", 0.6612, 0.9407, 0.7804], ["O", 0.5308, 0.6626, 0.4071], ["Si", 0.504, 0.9247, 0.4892], ["Si", 0.6398, 0.6009, 0.7163], ["Si", 0.0064, 0.5551, 0.4159], ["Ba", 0.741, 0.6957, 0.0804], ["Si", 0.2165, 0.9423, 0.0831], ["Si", 0.159, 0.1246, 0.9423], ["O", 0.9349, 0.2656, 0.2725], ["O", 0.295, 0.8851, 0.9824], ["O", 0.4877, 0.8083, 0.7988], ["O", 0.7331, 0.1138, 0.6492], ["Si", 0.4074, 0.8748, 0.7169], ["O", 0.3546, 0.5698, 0.5048], ["O", 0.0929, 0.8891, 0.0771], ["Si", 0.0204, 0.7988, 0.9995], ["O", 0.9348, 0.3693, 0.8759], ["O", 0.3378, 0.3964, 0.941], ["O", 0.8191, 0.9097, 0.4148], ["O", 0.8987, 0.5581, 0.4984], ["Ba", 0.1267, 0.8083, 0.5868], ["O", 0.4719, 0.053, 0.4779], ["O", 0.0031, 0.8561, 0.3099], ["O", 0.8537, 0.0395, 0.8178], ["O", 0.8756, 0.2879, 0.6164], ["Si", 0.0497, 0.3197, 0.3174], ["O", 0.8113, 0.2719, 0.049], ["O", 0.1274, 0.5707, 0.4859], ["Si", 0.2643, 0.7984, 0.2792], ["O", 0.176, 0.5381, 0.0927], ["O", 0.5525, 0.4626, 0.4698], ["O", 0.5267, 0.4689, 0.0166], ["O", 0.7583, 0.5589, 0.665], ["O", 0.2517, 0.6747, 0.9259], ["O", 0.2501, 0.386, 0.4597]]}, "run_times": ["r²SCAN and HSE06 on the channel's crystal in our DFT code (8 atoms): 8 s on 16 vCPUs (Intel Xeon).", "melt, quench and vibrations of the glass with PET-MAD, 6 runs (113 atoms): 2,093 to 2,197 s each on 4 vCPUs (AMD EPYC).", "r²SCAN relaxation of the glass in our DFT code, 6 runs (113 atoms): 228 to 357 s each on 16 vCPUs (AMD EPYC, Intel Xeon).", "levels of the glass in our DFT code, once with HSE06 and twice with dielectric-dependent PBE0, 6 runs (113 atoms): 229 to 503 s each on 16 vCPUs (AMD EPYC, Intel Xeon).", "melt and quench of the insulator on the channel with PET-MAD, 10 runs (287 atoms): 700 to 5,873 s each on 16 vCPUs (AMD EPYC, Intel Xeon).", "r²SCAN relaxation of the stack in our DFT code, 10 runs (383 atoms): 205 to 491 s each on 16 vCPUs (Intel Xeon)."]}